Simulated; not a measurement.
{"formula": "SrCuAuP", "space_group": "P4/nmm", "property": "plasma frequency and Fermi velocity", "method": {"name": "r²SCAN", "program": "The DFT code and BoltzTraP2 26.3.1", "known_error": "In our tests on 28 metals, its plasma frequencies missed the measured ones by 13% in the median and were mostly too high, most of all in the magnets Fe and FeSn, at 1.7 and 2.6 times the measured."}, "notes": ["BoltzTraP2 interpolated the bands from 315 irreducible k-points. The sums over the Fermi surface are at 300 K, without spin–orbit coupling. The plasma frequency is Drude's, unscreened. All electrons are taken to have one mean free path λ, which isn't calculated. Correlations that make electrons heavier are left out."], "structure": {"origin_choice": 2, "cell": {"a": 3.903, "c": 10.8}, "sites": [["Sr", "2c", 0.25, 0.25, 0.2507], ["Cu", "2a", 0.75, 0.25, 0], ["Au", "2b", 0.75, 0.25, 0.5], ["P", "2c", 0.25, 0.25, 0.8755]], "relaxed_in": "r²SCAN", "starting_structure": "a calculated one from the Alexandria database"}, "values": {"plasma_frequency_eV": 4.49, "rms_fermi_velocity_1e5_m_per_s": 6.32, "resistivity_times_mean_free_path_1e-16_ohm_m2": 19.0, "lowest_plasma_frequency_eV": 1.6, "highest_plasma_frequency_eV": 5.38, "resistivity_times_mean_free_path_along_best_axis_1e-16_ohm_m2": 13.5, "resistivity_times_mean_free_path_along_worst_axis_1e-16_ohm_m2": 98.7}, "ground_state": {"method": "r²SCAN", "program": "dft", "energy_above_hull_meV_per_atom": 96, "magnetic_order": "none"}, "notes_on_the_results": {"notes": ["The plasma frequency is 5.38 eV in the ab plane and 1.60 along c, with a root mean square of 4.49. On their own k-mesh, these sums have 0.40 states per eV and atom at the Fermi level.", "The resistivity times λ is 13.5 × 10⁻¹⁶ Ω m² in the ab plane and 98.7 along c, with a harmonic mean of 19.0."]}, "run_times": {"this_property": ["r²SCAN single point with band energies, 2 runs (8 atoms, 294 k-points): 9 s (bands at 140 k-points) and 15 s (bands at 56 k-points) on 4 vCPUs.", "r²SCAN single point with band energies, 3 runs (8 atoms, 294 k-points): from 8 s (bands at 315 k-points) to 11 s (bands at 320 k-points) on 16 vCPUs (AMD EPYC), summing to 27 s.", "BoltzTraP2, band interpolation and Boltzmann transport, 3 runs (8 atoms, 4 bands): from 8 s (56 irreducible k-points) to 11 s (315 irreducible k-points) on 4 vCPUs (Intel Xeon), summing to 28 s.", "Together these used 11 vCPU-minutes."]}}